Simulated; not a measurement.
{"formula": "SrYCu2", "space_group": "Amm2", "property": "electric field gradients and quadrupole couplings", "method": {"name": "r²SCAN", "program": "dft", "known_error": "In our tests on 74 crystals, 83 quadrupole couplings of various elements lay typically 10% from the measured ones, and within 25% four times in five, though small ones can be far off."}, "notes": ["The gradients are for atoms at rest. Vzz is the tensor's principal value of largest size. A coupling is the size of eQVzz/h, for the isotope's tabulated quadrupole moment Q (Stone, IAEA, INDC(NDS)-0833, 2021). A site's number counts its element's sites in the structure's order."], "caution": "Some of these results are doubtful; see the notes after them.", "structure": {"cell": {"a": 4.212, "b": 3.948, "c": 12.134}, "sites": [["Sr", "2a", 0, 0, 0], ["Y", "2b", 0.5, 0, 0.2739], ["Cu", "2a", 0, 0, 0.7152], ["Cu", "2b", 0.5, 0, 0.6026]], "relaxed_in": "r²SCAN", "starting_structure": "a calculated one from the Alexandria database"}, "values": {"sites": {"Sr": {"Vzz_1e21_V_per_m2": 4.12, "asymmetry": 0.63, "isotope": "87Sr", "quadrupole_coupling_size_MHz": 30.4, "highest_NQR_line_MHz": 4.9}, "Y": {"Vzz_1e21_V_per_m2": 4.26, "asymmetry": 0.69}, "Cu1": {"Vzz_1e21_V_per_m2": 4.05, "asymmetry": 0.17, "Vzz_axis": "along b", "isotope": "63Cu", "quadrupole_coupling_size_MHz": 21.5, "highest_NQR_line_MHz": 10.8}, "Cu2": {"Vzz_1e21_V_per_m2": 5.05, "asymmetry": 0.32, "Vzz_axis": "along b", "isotope": "63Cu", "quadrupole_coupling_size_MHz": 26.9, "highest_NQR_line_MHz": 13.7}}}, "ground_state": {"method": "r²SCAN", "program": "dft", "energy_above_hull_meV_per_atom": 131, "magnetic_order": "none"}, "notes_on_the_results": {"notes": ["By Löwdin's projections, Cu1's d orbitals hold 9.74 electrons, and dxy + dx²−y² − (dxz + dyz)/2 − dz² is 0.00, with z along the axis of Vzz; Cu2's d orbitals hold 9.75 electrons, and dxy + dx²−y² − (dxz + dyz)/2 − dz² is +0.01, with z along the axis of Vzz. These counts move charge from anions to cations, so they compare only between sites with like neighbours, and to about 0.03 electron. A positive imbalance makes Vzz more positive, but uneven p orbitals, which aren't counted, often outweigh it.", "At Sr and Y, a coarser mesh of k-points may change the gradient by up to a quarter, or by 0.04 × 10²¹ V/m² where it is small."]}, "run_times": {"this_property": ["r²SCAN single point with electric field gradients, 2 runs (4 atoms): 33 s (3,900 k-points) and 81 s (10,164 k-points) on 16 vCPUs (Intel Xeon).", "r²SCAN single point (4 atoms, 2,112 k-points): 1.8 min on 4 vCPUs (Intel Xeon).", "Together these used 37 vCPU-minutes."]}}